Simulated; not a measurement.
{"series": "Fluorite oxides with 4 Ti on cation sites, in a cell of 32 formula units, as a (001) film at +2% strain", "what_changes": "the host", "about": "These values are gathered from the members' own records, and the series may have further members that aren't given here. A pair of members is compared in the methods that have both. The methods disagree on it if two put it in opposite orders, each by more than any stated margin, and it's otherwise too close to tell if one is within that margin. Signs are counted likewise. A percentage is null where the mean size is within the margin. Agreement between methods doesn't show that they're right.", "quantities": [{"quantity": "the monoclinic (P2₁/c) phase's energy over that of the polar phase in the film's named orientation, in meV per formula unit"}, {"quantity": "the tetragonal (P4₂/nmc) phase's energy over that of the polar phase in the film's named orientation, in meV per formula unit"}, {"quantity": "the best-oriented polar phase's energy over that of the polar phase in the film's named orientation, in meV per formula unit"}, {"quantity": "the polar phase's gap, in eV", "methods_and_checks": ["DFT, from structures that the learned potential PET-MAD proposed. Each semilocal functional has its own relaxations, and any other method is a single point on those of r²SCAN+rVV10. A film is a bulk cell, strained from its own composition's stress-free polar phase. The gap counts a defect's level. The nearest checks against measurements follow. The HSE06 gap, against a film of Hf0.5Zr0.5O2: 6% too high on 1 value (mark 10%). This met our marks."], "members": [{"member": "Hf0.5Zr0.5O2", "note": "The polar phase isn't kept in r²SCAN.", "r²SCAN+rVV10": 3.39, "PBEsol": 2.99, "LDA": 2.97, "HSE06": 4.66}, {"member": "HfO2", "note": "The polar phase isn't kept in r²SCAN.", "r²SCAN+rVV10": 3.35, "PBEsol": 2.97, "LDA": 2.94, "HSE06": 4.64}, {"member": "ZrO2", "note": "The polar phase isn't kept in r²SCAN.", "r²SCAN+rVV10": 3.51, "PBEsol": 3.07, "LDA": 2.99, "HSE06": 4.78}], "agreement": {"margin": 0.03, "all methods": {"on_each_member's_sign": {"agree": 3, "disagree": 0}, "on_each_pair's_order": {"agree": 1, "disagree": 0, "too_close_to_tell": 2}}, "PBEsol against r²SCAN+rVV10": {"on_each_member's_sign": {"agree": 3, "disagree": 0}, "on_each_pair's_order": {"agree": 2, "disagree": 0, "too_close_to_tell": 1}, "mean_difference": -0.407, "mean_absolute_difference_as_percent_of_the_mean_size": 11.9, "mean_absolute_difference_in_changes_between_members_as_percent_of_their_mean_size": 37.5}, "LDA against r²SCAN+rVV10": {"on_each_member's_sign": {"agree": 3, "disagree": 0}, "on_each_pair's_order": {"agree": 1, "disagree": 0, "too_close_to_tell": 2}, "mean_difference": -0.45, "mean_absolute_difference_as_percent_of_the_mean_size": 13.2, "mean_absolute_difference_in_changes_between_members_as_percent_of_their_mean_size": 68.7}, "HSE06 against r²SCAN+rVV10": {"on_each_member's_sign": {"agree": 3, "disagree": 0}, "on_each_pair's_order": {"agree": 2, "disagree": 0, "too_close_to_tell": 1}, "mean_difference": 1.28, "mean_absolute_difference_as_percent_of_the_mean_size": 37.4, "mean_absolute_difference_in_changes_between_members_as_percent_of_their_mean_size": 12.5}}}, {"quantity": "the barrier to uniform reversal across the cation planes, in meV per formula unit"}, {"quantity": "the barrier on the lowest free path found, in meV per formula unit"}, {"quantity": "the polarisation that reverses across the cation planes, in μC/cm²", "methods_and_checks": ["DFT, from structures that the learned potential PET-MAD proposed. Each semilocal functional has its own relaxations, and any other method is a single point on those of r²SCAN+rVV10. A film is a bulk cell, strained from its own composition's stress-free polar phase. The nearest checks against measurements follow, for r²SCAN+rVV10. The polarisation by the tetragonal route, against spontaneous ones inferred from Y-doped HfO2 films: 12% off on 3 values (mark 20%). This met our marks. That polarisation, against √3 times the remanent one of (111) HfO2 films with Ce, Y or Zr: 2.1 times as large on 5 values (mark 20%); the changes are 46% off; 2 of 2 go the right way. This missed our marks. A remanent value counts only the part of a film that is polar and switches."], "members": [{"member": "Hf0.5Zr0.5O2", "note": "The polar phase isn't kept in r²SCAN.", "r²SCAN+rVV10": 80.2, "PBEsol": 78.8, "LDA": 73.4}, {"member": "HfO2", "note": "The polar phase isn't kept in r²SCAN.", "r²SCAN+rVV10": 79.2, "PBEsol": 78.4, "LDA": 73.1}, {"member": "ZrO2", "note": "The polar phase isn't kept in r²SCAN.", "r²SCAN+rVV10": 83.4, "PBEsol": 81.3, "LDA": 75.5}], "agreement": {"margin": 0.3, "all methods": {"on_each_member's_sign": {"agree": 3, "disagree": 0}, "on_each_pair's_order": {"agree": 2, "disagree": 0, "too_close_to_tell": 1}}, "PBEsol against r²SCAN+rVV10": {"on_each_member's_sign": {"agree": 3, "disagree": 0}, "on_each_pair's_order": {"agree": 3, "disagree": 0}, "mean_difference": -1.43, "mean_absolute_difference_as_percent_of_the_mean_size": 1.8, "mean_absolute_difference_in_changes_between_members_as_percent_of_their_mean_size": 31.0}, "LDA against r²SCAN+rVV10": {"on_each_member's_sign": {"agree": 3, "disagree": 0}, "on_each_pair's_order": {"agree": 2, "disagree": 0, "too_close_to_tell": 1}, "mean_difference": -6.93, "mean_absolute_difference_as_percent_of_the_mean_size": 8.6, "mean_absolute_difference_in_changes_between_members_as_percent_of_their_mean_size": 42.9}}}]}